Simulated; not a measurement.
{"material": "amorphous B₅₈Si₂₀Al₁₆P₆ oxide", "family": "silicate glasses and oxynitrides", "design": {"base": "B", "second": "Si", "second_percent": 20, "third": "Al", "third_percent": 16, "fourth": "P", "fourth_percent": 6, "nitrogen": 0}, "nominal_atomic_percent": {"Al": 6.02, "B": 21.8, "O": 62.41, "P": 2.26, "Si": 7.52}, "method": "One cell of this glass, which learned potentials quenched from the melt and DFT then relaxed. One cell's values scatter about the glass's. Springs kept the hot anions from pairing. So fast a quench leaves more disorder than a real glass has, and the composition may really crystallise or unmix. VASP then calculated the cells in r²SCAN+rVV10 at one k-point, without spin. A cell counts as relaxed if no force is over 0.15 eV/Å. A learned potential proposes how the ions follow a strain or a field, and directions in which it slides are pinned. That can leave one cell's modulus a fifth too high. The moduli are Voigt's averages, an upper bound. Neighbours are counted within 1.32 times the cation's usual distance to its three nearest anions, and their means are over the cations. The mean bond length averages each kind of bond's median. The formation energy is from the elements' crystals and molecules, whose runs had their own cutoff and k-meshes, with no correction. The electrons' responses are plain r²SCAN's. The spectrum is of independent electrons on a finer mesh, with the empty bands raised by HSE06's shift. Tauc's line is fitted where α is 30,000 to 200,000 per cm, and no gap is given where it ends well below the cells' lowest transitions. The index is at 633 nm, from ε∞ in a finite field, with that spectrum's dispersion.", "check_against_measurements": {"summary": "Against measurements on dense films and bulk glasses of oxides and oxynitrides, this method's mean error, and its root-mean-square error in a change, were: density 1% low and 5% (45 cases); Young's modulus 18% low and 21% (29 cases); index 1% high and 3% (34 cases); dielectric constant κ 3% low and 37% (76 cases); Tauc gap 13% low and 23% (31 cases, and 1 with no value). Over amorphous materials of all sorts, they were 1% high and 2% for 50 bond lengths, and 1% high and 13% for 53 coordination numbers. No formation energy or thermal conductivity was compared.", "properties": {"density": {"bar": "met", "least_change_taken_as_resolved": "12%"}, "Young's modulus": {"bar": "missed, with an error in a change of 21% (23% among films), against a bar of 11% and 64% for predicting no change", "least_change_taken_as_resolved": "26%"}, "refractive index": {"bar": "missed, with an error in a change of 4.1% among films, against a bar of 3.5% and 19% for predicting no change", "least_change_taken_as_resolved": "7%"}, "dielectric constant κ": {"bar": "missed, with an error in a change of 37% (45% among films), against a bar of 15% and 90% for predicting no change", "least_change_taken_as_resolved": "57%"}, "Tauc gap": {"bar": "missed, with an error in a change of 23%, against a bar of 9% and 39% for predicting no change", "least_change_taken_as_resolved": "26%"}, "mean bond length": {"bar": "missed, with an error in a change of 2.7% among films, against a bar of 2% and 22% for predicting no change", "least_change_taken_as_resolved": "4%"}, "mean coordination number": {"bar": "missed, with an error in a change of 13% (15% among films), against a bar of 10% and 69% for predicting no change", "least_change_taken_as_resolved": "17%"}}}, "atoms_in_the_cell": {"Al": 6, "B": 22, "O": 61, "P": 2, "Si": 7}, "density_g_per_cm3": 2.189, "youngs_modulus_gpa": 54.691, "mean_coordination": 3.405, "mean_bond_length_angstrom": 1.503, "formation_energy_ev_per_atom": -2.702, "bulk_modulus_gpa": 41.307, "shear_modulus_gpa": 21.375, "failures": [], "structure_from_the_learned_potential": {"cubic_cell_side_angstrom": 10.729, "positions_angstrom": {"Al": [[9.278, 7.405, 1.548], [8.381, 3.903, 1.578], [3.223, 2.187, 5.927], [3.674, 3.259, 10.072], [4.066, 8.302, 2.772], [2.102, 0.024, 4.122]], "B": [[7.171, 0.947, 4.384], [7.865, 1.378, 8.55], [0.544, 2.811, 6.849], [0.251, 8.8, 4.875], [1.7, 1.428, 0.393], [5.333, 0.62, 1.472], [7.8, 5.137, 8.618], [8.829, 3.696, 6.636], [9.416, 9.842, 0.82], [3.042, 10.52, 1.55], [7.786, 1.023, 1.065], [1.999, 7.086, 4.4], [7.839, 9.529, 8.498], [9.57, 8.69, 6.969], [7.956, 7.339, 9.679], [5.038, 1.931, 3.723], [8.391, 3.053, 4.431], [4.658, 7.473, 10.711], [1.583, 4.477, 2.268], [6.034, 9.509, 4.317], [0.751, 5.583, 5.916], [2.748, 2.659, 3.367]], "O": [[8.35, 9.225, 7.251], [4.29, 8.104, 9.558], [4.112, 7.673, 1.169], [4.481, 2.693, 6.926], [9.203, 9.079, 1.899], [10.448, 8.364, 7.998], [0.067, 0.12, 8.479], [7.946, 6.475, 8.588], [1.938, 1.613, 3.387], [5.004, 1.601, 2.423], [6.914, 2.077, 7.873], [7.964, 3.695, 5.55], [2.677, 2.318, 0.388], [0.579, 4.84, 3.079], [7.623, 0.082, 8.85], [1.586, 2.695, 5.985], [2.8, 4.289, 8.974], [3.233, 0.356, 5.575], [6.578, 0.343, 1.066], [0.712, 10.064, 4.817], [3.006, 9.858, 2.811], [1.871, 6.095, 5.355], [0.869, 7.828, 4.099], [2.41, 6.781, 8.304], [1.872, 0.193, 1.024], [10.241, 5.493, 5.29], [5.651, 8.856, 3.223], [4.804, 4.306, 0.247], [6.961, 4.912, 1.323], [8.942, 3.891, 3.405], [1.552, 4.769, 0.927], [8.281, 1.726, 4.174], [9.791, 4.482, 0.687], [9.928, 8.454, 5.68], [7.827, 2.334, 1.331], [8.915, 0.368, 0.697], [3.902, 2.601, 4.243], [3.358, 8.946, 7.208], [0.135, 6.784, 0.956], [8.374, 6.927, 0.144], [0.459, 5.451, 9.577], [4.986, 0.237, 7.586], [2.665, 3.839, 2.745], [0.846, 5.057, 7.165], [9.005, 1.992, 8.991], [6.927, 4.553, 9.574], [4.272, 10.643, 0.972], [1.835, 9.088, 9.385], [0.451, 1.673, 10.596], [8.511, 4.37, 7.763], [7.161, 10.344, 4.286], [0.726, 2.57, 8.186], [7.567, 8.631, 9.469], [3.188, 7.278, 3.835], [9.978, 2.982, 6.375], [10.196, 9.322, 10.52], [5.982, 1.638, 4.626], [5.287, 9.41, 5.472], [9.062, 6.381, 2.953], [4.794, 2.107, 9.448], [5.728, 6.552, 10.528]], "P": [[6.085, 5.074, 0.084], [0.233, 5.41, 0.353]], "Si": [[9.907, 5.307, 3.728], [10.568, 1.591, 9.116], [5.298, 1.801, 7.982], [1.736, 5.343, 8.498], [4.25, 10.076, 6.488], [0.268, 9.39, 9.139], [2.984, 8.241, 8.626]]}}, "structure_relaxed_by_dft": {"cubic_cell_side_angstrom": 10.743, "positions_angstrom": {"Al": [[9.298, 7.421, 1.56], [8.399, 3.917, 1.579], [3.234, 2.181, 5.928], [3.685, 3.274, 10.089], [4.055, 8.304, 2.756], [2.105, 0.016, 4.125]], "B": [[7.19, 0.93, 4.375], [7.877, 1.387, 8.569], [0.552, 2.82, 6.866], [0.244, 8.793, 4.873], [1.699, 1.455, 0.4], [5.33, 0.617, 1.464], [7.827, 5.143, 8.631], [8.847, 3.699, 6.645], [9.449, 9.864, 0.841], [3.038, 10.533, 1.542], [7.796, 1.037, 1.068], [1.982, 7.087, 4.384], [7.843, 9.541, 8.513], [9.588, 8.696, 6.99], [7.965, 7.356, 9.703], [5.039, 1.92, 3.724], [8.399, 3.051, 4.429], [4.672, 7.478, 10.71], [1.574, 4.481, 2.281], [6.038, 9.516, 4.317], [0.744, 5.589, 5.928], [2.752, 2.658, 3.376]], "O": [[8.367, 9.231, 7.27], [4.3, 8.096, 9.549], [4.123, 7.678, 1.155], [4.495, 2.688, 6.92], [9.26, 9.095, 1.925], [10.467, 8.395, 8.025], [0.085, 0.144, 8.51], [7.985, 6.482, 8.619], [1.95, 1.603, 3.394], [4.98, 1.581, 2.427], [6.917, 2.082, 7.892], [7.983, 3.679, 5.558], [2.684, 2.34, 0.393], [0.565, 4.84, 3.088], [7.646, 0.086, 8.854], [1.603, 2.69, 6.008], [2.81, 4.307, 8.996], [3.247, 0.349, 5.57], [6.584, 0.359, 1.065], [0.73, 10.051, 4.827], [3.002, 9.869, 2.805], [1.858, 6.112, 5.361], [0.841, 7.817, 4.076], [2.384, 6.802, 8.318], [1.87, 0.208, 1.015], [10.248, 5.488, 5.3], [5.627, 8.881, 3.22], [4.825, 4.311, 0.238], [6.982, 4.924, 1.31], [8.94, 3.904, 3.404], [1.539, 4.772, 0.935], [8.293, 1.722, 4.169], [9.798, 4.491, 0.674], [9.958, 8.441, 5.705], [7.837, 2.353, 1.327], [8.927, 0.372, 0.719], [3.911, 2.599, 4.249], [3.362, 8.96, 7.214], [0.13, 6.785, 0.959], [8.38, 6.965, 0.165], [0.462, 5.458, 9.596], [4.991, 0.238, 7.591], [2.656, 3.84, 2.758], [0.85, 5.055, 7.178], [9.015, 2.003, 9.019], [6.937, 4.561, 9.58], [4.271, 10.651, 0.964], [1.851, 9.113, 9.397], [0.445, 1.713, 10.627], [8.519, 4.371, 7.768], [7.178, 10.338, 4.295], [0.727, 2.59, 8.21], [7.546, 8.64, 9.476], [3.169, 7.283, 3.811], [10.003, 2.991, 6.384], [10.22, 9.347, 10.541], [5.996, 1.618, 4.609], [5.3, 9.417, 5.482], [9.072, 6.391, 2.953], [4.785, 2.107, 9.454], [5.744, 6.55, 10.533]], "P": [[6.105, 5.077, 0.076], [0.229, 5.414, 0.355]], "Si": [[9.908, 5.314, 3.737], [10.582, 1.615, 9.143], [5.303, 1.805, 7.99], [1.736, 5.351, 8.512], [4.259, 10.085, 6.492], [0.281, 9.42, 9.162], [2.987, 8.253, 8.63]]}}, "run_times": ["melt and quench on the learned potential PET-MAD-S 1.6 (with VASP's single points, to correct its pressure), 6 runs (98 to 101 atoms): 3,365 to 6,666 s each on 4 vCPUs (AMD EPYC, Intel Xeon).", "r²SCAN+rVV10 relaxation in VASP, 6 runs (98 to 101 atoms): 336 to 2,295 s each on 16 vCPUs (AMD EPYC, Intel Xeon).", "r²SCAN response to a field in VASP, 4 runs (98 to 101 atoms): 1,276 to 1,841 s each on 16 vCPUs (AMD EPYC).", "r²SCAN+rVV10 force constants in VASP, 4 runs (98 to 101 atoms): 421 to 746 s each on 16 vCPUs (AMD EPYC, Intel Xeon).", "r²SCAN+rVV10 elastic constants in VASP, 6 runs (98 to 101 atoms): 713 to 2,201 s each on 16 vCPUs (AMD EPYC).", "HSE06 levels in VASP, 4 runs (98 to 101 atoms): 115 to 181 s each on 16 vCPUs (AMD EPYC, Intel Xeon).", "r²SCAN optical spectrum in VASP, 4 runs (98 to 101 atoms): 588 to 1,001 s each on 16 vCPUs (AMD EPYC).", "r²SCAN response to a field in VASP (again, by damped steps, as the Born charges had missed their sum rule), 2 runs (98 to 101 atoms): 1,782 to 2,513 s each on 16 vCPUs (AMD EPYC)."]}